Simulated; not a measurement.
{"formula": "Ti6GaC3", "space_group": "P2_1/m", "property": "Bader charges", "method": {"name": "r²SCAN, with Bader's analysis of the density", "program": "our DFT code", "known_error": "In our tests on over 100 crystals, our DFT code's and VASP's mean charges of an element differed by 0.01 e in the median, and by about 0.3 e at most, in perchlorates, where our DFT code's match a calculation with all the electrons."}, "notes": ["Sites are numbered by element in the order of the structure's list, and are given only where an element's atoms differ by 0.05 e or more.", "A Bader charge is not an oxidation state: in a salt it's usually smaller, and in an alloy it also counts how the atoms share the space.", "Our own script averages the atoms' charges, and gives any maximum of the density on a bond between two like atoms of a non-metal or metalloid to those atoms.", "Electrons between the atoms, as in an electride, count as an atom's unless the density has a maximum there."], "caution": "The crystal's structure or ground state is in some doubt; see the notes after the results.", "structure": {"cell": {"a": 8.971, "b": 3.061, "c": 9.833, "beta": 103.33}, "sites": [["Ti", "2e", 0.024, 0.25, 0.1293], ["Ti", "2e", 0.1776, 0.25, 0.7445], ["Ti", "2e", 0.3075, 0.25, 0.2918], ["Ti", "2e", 0.4212, 0.25, 0.5858], ["Ti", "2e", 0.7081, 0.25, 0.9727], ["Ti", "2e", 0.8823, 0.25, 0.5409], ["Ga", "2e", 0.5485, 0.25, 0.1737], ["C", "2e", 0.1326, 0.25, 0.9487], ["C", "2e", 0.6522, 0.25, 0.5635], ["C", "2e", 0.9808, 0.25, 0.3475]], "relaxed_in": "r²SCAN", "starting_structure": "a calculated one from the Alexandria database"}, "values": {"mean_charges_e": {"Ti": 1.3, "Ga": -1.42, "C": -2.13}, "charges_of_unlike_sites_e": {"Ti1": 1.39, "Ti2": 1.33, "Ti3": 1.03, "Ti4": 1.36, "Ti5": 1.2, "Ti6": 1.5}, "mean_basin_volumes_Å3": {"Ti": 11.0, "Ga": 23.9, "C": 13.9}}, "ground_state": {"method": "r²SCAN", "program": "our DFT code", "energy_above_hull_meV_per_atom": 106, "magnetic_order": "ferromagnetic", "kind_of_order_is_decided_in_this_method": false}, "notes_on_the_results": {"notes": ["The remaining notes are on the crystal's structure and ground state.", "The magnetic order is undecided, since a rougher run with opposed spins, which are slight within the atomic spheres, ended near or below parallel spins and wasn't followed up. DFT often gives a metal weak moments that the real one lacks, so this one's may not be real."]}, "run_times": {"this_property": ["Our DFT code, r²SCAN single point with Bader charges (20 atoms, 330 k-points, spin-polarised): 72 s on 16 vCPUs (AMD EPYC)."]}}